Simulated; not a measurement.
{"formula": "Ag4S2F", "space_group": "Cmcm", "property": "relaxed structure and formation energy", "method": {"name": "r²SCAN", "program": "dft", "known_error": "On compounds other than oxides and halides in our tests, it missed measured formation enthalpies by 0.06 eV per atom and volumes by 1.6% on average. Its competing phases and elements may have used any of our builds. Put on one zero, their energies agreed within 0.13 meV per atom in nine of ten, but about one magnetic run in fifty ended in another state."}, "notes": ["The hull is built from a list of measured and predicted phases of these elements, in the same method. Most of those were relaxed by a learned potential and then loosely by DFT, which in a few left the potential's cell as it was.", "In our tests the cohesive energies of 22 transition metals missed by 0.4 eV per atom on average, and a compound carries its elements' errors in proportion.", "The states at the Fermi level are averaged over about 0.1 eV.", "A label such as Ag1 counts that element's sites, in the structure's order.", "The formation energy is relative to fcc Ag, orthorhombic S₈ and F₂ molecules.", "Our list of phases has no other structure of this formula, so none was compared."], "caution": "Some of these results are doubtful; see the notes after them.", "values": {"formation_energy_eV_per_atom": -0.402, "energy_above_hull_meV_per_atom": 29, "cohesive_energy_eV_per_atom": 3.01, "band_gap_eV": 0.0, "states_at_fermi_level_per_eV_per_atom": 0.23, "unenhanced_sommerfeld_coefficient_mJ_per_K2_per_mol_of_atoms": 0.54, "density_g_per_cm3": 6.86, "volume_Å3_per_atom": 17.78, "magnetic_order": "none", "dimensions_of_bonding": 3, "is_polar": false, "nearest_neighbours_Å": {"Ag–S": 2.48, "Ag–F": 2.51}, "neighbours": {"Ag1": "4 S at 2.53 Å and 4 Ag at 3.26 Å [AgS₄ square]", "Ag2": "2 S at 2.48 Å, 3 F (1 at 2.51 and 2 at 2.56 Å) and 6 Ag (2 at 3.01 and 4 at 3.19 Å)", "Ag3": "3 S (1 at 2.61 and 2 at 2.63 Å), 2 F at 2.63 Å and 5 Ag (1 at 3.01, 2 at 3.19 and 2 at 3.26 Å)", "S": "6 Ag at 2.48 to 2.63 Å", "F": "7 Ag (1 at 2.51, 2 at 2.56 and 4 at 2.63 Å)"}, "lowest_mixture_of_other_formulas": [{"formula": "Ag2S", "space_group": "Cmcm", "share_of_atoms": 0.5, "formation_energy_eV_per_atom": -0.125, "structure_is_from": "the Materials Project"}, {"formula": "Ag3SF2", "space_group": "Immm", "share_of_atoms": 0.429, "formation_energy_eV_per_atom": -0.845, "structure_is_from": "Alexandria"}, {"formula": "AgS2", "space_group": "Pa-3", "share_of_atoms": 0.071, "formation_energy_eV_per_atom": -0.08, "structure_is_by_analogy": true}], "energy_above_that_mixture_meV_per_atom": 29}, "structure": {"cell": {"a": 3.611, "b": 8.637, "c": 15.964}, "sites": [["Ag", "4a", 0, 0, 0], ["Ag", "4c", 0, 0.4082, 0.25], ["Ag", "8f", 0, 0.3132, 0.6365], ["S", "8f", 0, 0.3947, 0.0948], ["F", "4c", 0, 0.1176, 0.25]], "relaxed_in": "r²SCAN", "before_relaxation": {"source": "a calculated one from the Alexandria database", "space_group": "Cmcm", "cell": {"a": 3.707, "b": 8.524, "c": 16.947}, "sites": [["Ag", "4a", 0, 0, 0], ["Ag", "4c", 0, 0.4671, 0.25], ["Ag", "8f", 0, 0.25, 0.6336], ["S", "8f", 0, 0.4591, 0.1014], ["F", "4c", 0, 0.1735, 0.25]]}}, "notes_on_the_results": {"notes": ["DFT reaches this structure both by itself and after a learned potential has taken the relaxation's first steps. No distortion of lower symmetry was looked for, except any that an order of spins or orbitals brings, so the crystal may be unstable against one.", "The crystal's relaxation moved far from the starting structure.", "Through its 4 S, Ag1 shares edges with 4 Ag, and corners with 12 Ag (Ag–S–Ag 79 to 153°). Through its 2 S and 3 F, Ag2 shares faces with 2 Ag, edges with 4 Ag, and corners with 14 Ag (Ag–F/S–Ag 90 to 135°). Through its 3 S and 2 F, Ag3 shares a face with 1 Ag, edges with 6 Ag, and corners with 12 Ag (Ag–S/F–Ag 79 to 154°).", "No lower state came from starting with parallel or opposed spins.", "Its electrons could fill whole bands, but these overlap the next by at least 1.65 eV."]}, "run_times": {"relaxation_and_ground_state": ["The learned potential PET-MAD, first guess at the structure, which DFT may not use (14 atoms): 15 s on 4 vCPUs (Intel Xeon).", "r²SCAN single point, 4 runs (14 atoms): from 20 s (160 k-points, light settings) to 28 s (40 k-points, spin-polarised) on 4 vCPUs (Intel Xeon), summing to 92 s.", "r²SCAN single point, 8 runs (spin-polarised, light settings): from 10 s (14 atoms, 160 k-points) to 48 s (28 atoms, 80 k-points) on 16 vCPUs, summing to 2.9 min.", "r²SCAN relaxation, 4 runs (14 atoms): from 11 s (96 k-points, 7 steps) to 59 s (480 k-points, 6 steps) on 16 vCPUs, summing to 96 s.", "r²SCAN single point with band energies (14 atoms, 192 k-points, bands at 188 k-points): 23 s on 16 vCPUs (Intel Xeon).", "Together these used 85 vCPU-minutes."]}}